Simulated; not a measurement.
{"material": "amorphous La₀.₅Ta₀.₅O₁.₇₁N₀.₁₉ on InGaAs₂", "family": "amorphous insulators on silicon, germanium and other cubic channels", "design": {"channel": "InGaAs2", "host": "Ta", "guest": "La", "share": 0.5, "nitrogen": 0.1}, "what": "one periodic stack of amorphous La₀.₅Ta₀.₅O₁.₇₁N₀.₁₉ and InGaAs₂(001), with two interfaces", "formula": "Ga24In24La23Ta23As40N10O89", "method": "A stack is periodic, with two abrupt interfaces on InGaAs₂(001), and has no native oxide, interlayer, hydrogen or fixed charge. Both of the channel's faces end in Ga and In. The insulator has just enough extra anions to take the electrons of the faces' cut bonds. The channel is an unstrained, ordered cell of eight atoms, and not a random alloy. The insulator was melted and quenched between the faces by the learned potential PET-MAD, with every mass set to 25 u, under restraints that keep the channel whole, its back bonds free of anions, the anions apart and the film unpolarised. Then r²SCAN relaxed it for up to about eight steps at one k-point, with the channel's inner planes held, and lined up the two sides by the potentials at their atoms. The insulator's edges are medians over 6 cells of the glass alone, which PET-MAD quenched and r²SCAN relaxed. They are from PBE0 with 1/ε∞ of exact exchange, in one snapshot of PET-MAD's zero-point and 300 K vibrations. The channel's edges are HSE06's at r²SCAN's lattice, with the valence edge raised as spin–orbit coupling raises r²SCAN's. The code is our DFT code, but for the channel's lattice and spin–orbit shift and the glass's ε∞, which are VASP's.", "check_against_measurements": {"summary": "This method failed its check, against internal photoemission from one group on 12 channels and photoemission from seven groups on silicon. Between channels, a change in the insulator's conduction edge over the channel's valence edge was 0.68 eV off (root mean square), where 0.5 was allowed and predicting no change gives 0.70. A change of insulator was 0.69 eV off for electrons, against 0.64, and 0.87 for holes, against 0.92. Without silica, both were about twice as far off as predicting no change. Against internal photoemission, the conduction edges of insulators other than silica lay 0.5 eV too low on silicon, on average, and 0.5 eV too high on germanium. Barriers for holes were 0.7 eV too high on average, and Al₂O₃'s and HfO₂'s on silicon 0.9 to 2.3 eV too high. Nine of the alloy channels weren't compared, SiGe among them. The channel's gap, which the barrier for electrons subtracts, is unchecked, as are the density, the permittivity and the bonds.", "properties": {}}, "caveats": ["The potential feels no long-range field, and it sets where the ions near the interface end up, and so the interface's dipole. Melting eight pairs again in r²SCAN moved their mean barriers by up to 0.7 eV, and the standard errors leave that out.", "A stack has a gap if r²SCAN gives it over 0.3 eV at its one k-point. The others are averaged in, and the mean is unsound if they are the majority.", "By our own rule, a cell is partly crystallised if its cations' strongest Bragg peak is over half a perfect crystal's. Glassy ones have 0.15 to 0.4 of it, and some lie between.", "The hybrid's gaps of these glasses can miss those of real films by about 2 eV either way. Silica's is 9.9 eV against a measured 8.9 (Afanas'ev and Stesmans, 2000)."], "this_stack": {"electron_barrier_ev": 2.648, "hole_barrier_ev": 1.763, "r2scan_gap_at_one_k_point_ev": 1.519}, "mean_of_all_stacks": {"electron_barrier_ev": 2.532, "hole_barrier_ev": 1.879, "percent_with_a_gap": 100.0}, "partly_crystallised": false, "strongest_bragg_peak_of_the_cations": 0.199, "mean_atom_of_the_channel_faces": {"bonds_to_insulator_anions": 2.0, "bonds_to_insulator_cations": 0.125, "bonds_along_the_face": 0.0, "share_with_under_four_bonds": 0.062}, "largest_force_left_ev_angstrom": 0.234, "quench_ps": 13.8, "structure_from_learned_potential": {"lattice_angstrom": [[11.782, 0.0, 0.0], [0.0, 11.782, 0.0], [0.0, 0.0, 33.779]], "sites_fractional": [["Ga", 0.0109, 0.9917, 0.4466], ["In", 0.3037, 0.2966, 0.4356], ["Ga", 0.0065, 0.4832, 0.4265], ["In", 0.2847, 0.7891, 0.4338], ["Ga", 0.5113, 0.9851, 0.4313], ["In", 0.7729, 0.2757, 0.4386], ["Ga", 0.5089, 0.5097, 0.4304], ["In", 0.7372, 0.716, 0.4334], ["As", 0.1295, 0.3595, 0.3895], ["As", 0.3972, 0.13, 0.3951], ["As", 0.1142, 0.8779, 0.3961], ["As", 0.3865, 0.6341, 0.3905], ["As", 0.6203, 0.3718, 0.3923], ["As", 0.8901, 0.1198, 0.4003], ["As", 0.6263, 0.8638, 0.3896], ["As", 0.8942, 0.6239, 0.39], ["Ga", 0.9996, 0.241, 0.3497], ["In", 0.2512, 0.0063, 0.3509], ["Ga", 0.0028, 0.7528, 0.3484], ["In", 0.251, 0.5029, 0.348], ["Ga", 0.5045, 0.2512, 0.3481], ["In", 0.7568, 0.0045, 0.3504], ["Ga", 0.5024, 0.7526, 0.3464], ["In", 0.752, 0.5009, 0.3482], ["As", 0.1151, 0.125, 0.3052], ["As", 0.385, 0.375, 0.3052], ["As", 0.1151, 0.625, 0.3052], ["As", 0.385, 0.875, 0.3052], ["As", 0.6151, 0.125, 0.3052], ["As", 0.885, 0.375, 0.3052], ["As", 0.6151, 0.625, 0.3052], ["As", 0.885, 0.875, 0.3052], ["Ga", 0.0, 0.0, 0.2616], ["In", 0.25, 0.25, 0.2616], ["Ga", 0.0, 0.5, 0.2616], ["In", 0.25, 0.75, 0.2616], ["Ga", 0.5, 0.0, 0.2616], ["In", 0.75, 0.25, 0.2616], ["Ga", 0.5, 0.5, 0.2616], ["In", 0.75, 0.75, 0.2616], ["As", 0.1151, 0.375, 0.218], ["As", 0.385, 0.125, 0.218], ["As", 0.1151, 0.875, 0.218], ["As", 0.385, 0.625, 0.218], ["As", 0.6151, 0.375, 0.218], ["As", 0.885, 0.125, 0.218], ["As", 0.6151, 0.875, 0.218], ["As", 0.885, 0.625, 0.218], ["Ga", 0.0, 0.25, 0.1744], ["In", 0.25, 0.0, 0.1744], ["Ga", 0.0, 0.75, 0.1744], ["In", 0.25, 0.5, 0.1744], ["Ga", 0.5, 0.25, 0.1744], ["In", 0.75, 0.0, 0.1744], ["Ga", 0.5, 0.75, 0.1744], ["In", 0.75, 0.5, 0.1744], ["As", 0.1151, 0.125, 0.1308], ["As", 0.385, 0.375, 0.1308], ["As", 0.1151, 0.625, 0.1308], ["As", 0.385, 0.875, 0.1308], ["As", 0.6151, 0.125, 0.1308], ["As", 0.885, 0.375, 0.1308], ["As", 0.6151, 0.625, 0.1308], ["As", 0.885, 0.875, 0.1308], ["Ga", 0.0007, 0.9952, 0.0879], ["In", 0.2579, 0.2448, 0.0868], ["Ga", 0.9971, 0.503, 0.089], ["In", 0.2451, 0.7534, 0.0872], ["Ga", 0.5016, 0.0017, 0.0881], ["In", 0.747, 0.2514, 0.0882], ["Ga", 0.4957, 0.4997, 0.0878], ["In", 0.7533, 0.7494, 0.0864], ["As", 0.1219, 0.381, 0.0454], ["As", 0.3922, 0.1206, 0.0425], ["As", 0.1007, 0.8659, 0.042], ["As", 0.3796, 0.6246, 0.0417], ["As", 0.6066, 0.3742, 0.0449], ["As", 0.8808, 0.1203, 0.0465], ["As", 0.6215, 0.8874, 0.0425], ["As", 0.9006, 0.636, 0.0445], ["Ga", 0.9851, 0.2669, 0.0104], ["In", 0.2585, 0.9774, 0.0065], ["Ga", 0.9977, 0.7621, 0.9825], ["In", 0.1939, 0.5552, 0.0045], ["Ga", 0.5107, 0.2442, 0.9976], ["In", 0.7292, 0.0366, 0.995], ["Ga", 0.4802, 0.7765, 0.0064], ["In", 0.7692, 0.4893, 0.0145], ["Ta", 0.5032, 0.9285, 0.5926], ["O", 0.4291, 0.7876, 0.5924], ["O", 0.6565, 0.8251, 0.8206], ["O", 0.6139, 0.7582, 0.6969], ["O", 0.564, 0.9427, 0.5411], ["O", 0.0234, 0.8863, 0.9496], ["O", 0.9507, 0.1302, 0.7321], ["Ta", 0.1678, 0.0632, 0.8536], ["O", 0.8498, 0.0482, 0.947], ["La", 0.6691, 0.3442, 0.5777], ["O", 0.8539, 0.3525, 0.5728], ["O", 0.2394, 0.3678, 0.7502], ["O", 0.9801, 0.2589, 0.5165], ["O", 0.5014, 0.7061, 0.5176], ["La", 0.8132, 0.2605, 0.9378], ["La", 0.2692, 0.2333, 0.9341], ["La", 0.1129, 0.4645, 0.6819], ["O", 0.817, 0.8536, 0.6579], ["O", 0.8684, 0.359, 0.9934], ["N", 0.7742, 0.7286, 0.4933], ["Ta", 0.6406, 0.7976, 0.768], ["N", 0.6225, 0.1663, 0.9648], ["O", 0.346, 0.9559, 0.5461], ["O", 0.1995, 0.0973, 0.6978], ["N", 0.8471, 0.4581, 0.7466], ["O", 0.9742, 0.9215, 0.4932], ["Ta", 0.3945, 0.3106, 0.8351], ["O", 0.8875, 0.2981, 0.8783], ["Ta", 0.8425, 0.5952, 0.7166], ["O", 0.2684, 0.7532, 0.5025], ["N", 0.0894, 0.639, 0.9639], ["O", 0.0115, 0.209, 0.9592], ["La", 0.6442, 0.4351, 0.7791], ["O", 0.7594, 0.5757, 0.6697], ["La", 0.2486, 0.7939, 0.8223], ["O", 0.7421, 0.9125, 0.7387], ["O", 0.3223, 0.6202, 0.7971], ["O", 0.4374, 0.1926, 0.7103], ["La", 0.9481, 0.9552, 0.7756], ["Ta", 0.3794, 0.3357, 0.7236], ["O", 0.3658, 0.8547, 0.9812], ["O", 0.126, 0.0851, 0.4683], ["O", 0.7112, 0.1559, 0.8859], ["O", 0.1912, 0.6822, 0.879], ["O", 0.2645, 0.8094, 0.7438], ["O", 0.4202, 0.7702, 0.8586], ["O", 0.613, 0.5941, 0.4579], ["O", 0.4194, 0.2675, 0.784], ["O", 0.0276, 0.3186, 0.7155], ["La", 0.6389, 0.2042, 0.6801], ["Ta", 0.8054, 0.2119, 0.8374], ["O", 0.4889, 0.4391, 0.8361], ["O", 0.5014, 0.8676, 0.7537], ["O", 0.4097, 0.0804, 0.929], ["Ta", 0.2965, 0.7597, 0.6328], ["O", 0.5354, 0.1882, 0.5484], ["O", 0.9843, 0.547, 0.8803], ["O", 0.6813, 0.2792, 0.8166], ["O", 0.3899, 0.4411, 0.4578], ["N", 0.1589, 0.1312, 0.554], ["La", 0.6324, 0.6671, 0.6293], ["O", 0.768, 0.0601, 0.5439], ["La", 0.8343, 0.8676, 0.542], ["O", 0.9768, 0.0642, 0.6552], ["O", 0.1051, 0.5324, 0.4652], ["O", 0.4373, 0.0533, 0.6172], ["Ta", 0.4063, 0.8375, 0.513], ["O", 0.1785, 0.0623, 0.9592], ["Ta", 0.1131, 0.7406, 0.7292], ["Ta", 0.2199, 0.5047, 0.7832], ["La", 0.8983, 0.6377, 0.8195], ["La", 0.0091, 0.874, 0.6436], ["La", 0.3447, 0.1778, 0.5757], ["O", 0.0889, 0.5109, 0.5443], ["N", 0.2432, 0.2074, 0.858], ["O", 0.074, 0.5075, 0.8025], ["La", 0.3795, 0.9967, 0.7116], ["O", 0.2404, 0.3085, 0.4968], ["O", 0.8873, 0.4069, 0.4517], ["O", 0.4058, 0.6101, 0.6531], ["O", 0.6099, 0.0507, 0.4669], ["O", 0.555, 0.5004, 0.6036], ["O", 0.6215, 0.8854, 0.6255], ["La", 0.9049, 0.4476, 0.5185], ["N", 0.9298, 0.2682, 0.8025], ["O", 0.1793, 0.724, 0.669], ["O", 0.6965, 0.7144, 0.5669], ["O", 0.071, 0.7428, 0.7828], ["N", 0.0318, 0.0692, 0.886], ["O", 0.2124, 0.5833, 0.7314], ["O", 0.5854, 0.0179, 0.6881], ["La", 0.9325, 0.1759, 0.5938], ["La", 0.0651, 0.3529, 0.8512], ["La", 0.409, 0.6788, 0.7274], ["O", 0.1764, 0.4352, 0.9128], ["O", 0.1316, 0.0013, 0.804], ["O", 0.7137, 0.7197, 0.8925], ["Ta", 0.0598, 0.1628, 0.6879], ["O", 0.9744, 0.9699, 0.5809], ["O", 0.8977, 0.8313, 0.8307], ["Ta", 0.6867, 0.8938, 0.6856], ["O", 0.7246, 0.5521, 0.8245], ["O", 0.5885, 0.9708, 0.9011], ["O", 0.4808, 0.2305, 0.8761], ["O", 0.5671, 0.7376, 0.9608], ["Ta", 0.1126, 0.5809, 0.9099], ["O", 0.0726, 0.2624, 0.644], ["O", 0.2039, 0.8686, 0.6091], ["O", 0.008, 0.7432, 0.5732], ["O", 0.7237, 0.5342, 0.9542], ["O", 0.5636, 0.6541, 0.7738], ["O", 0.3576, 0.3702, 0.5941], ["O", 0.0387, 0.8766, 0.7153], ["O", 0.4698, 0.457, 0.7375], ["N", 0.996, 0.6326, 0.7074], ["Ta", 0.1214, 0.2013, 0.5065], ["O", 0.3841, 0.8391, 0.6704], ["Ta", 0.0198, 0.0437, 0.941], ["O", 0.74, 0.2117, 0.6238], ["Ta", 0.0881, 0.6118, 0.5858], ["O", 0.0225, 0.5377, 0.6265], ["La", 0.5543, 0.6375, 0.8463], ["O", 0.8205, 0.0569, 0.8218], ["O", 0.7075, 0.4965, 0.5296], ["O", 0.7426, 0.2561, 0.735], ["La", 0.1317, 0.9267, 0.543], ["Ta", 0.657, 0.6439, 0.5171], ["O", 0.2634, 0.4111, 0.8283], ["O", 0.712, 0.2482, 0.4975], ["La", 0.7803, 0.9238, 0.8712], ["La", 0.4087, 0.8798, 0.9134], ["O", 0.522, 0.3603, 0.664], ["Ta", 0.8941, 0.2928, 0.7486], ["Ta", 0.6439, 0.1139, 0.5161], ["La", 0.2534, 0.5269, 0.5019], ["O", 0.2595, 0.9463, 0.8723], ["O", 0.4029, 0.3107, 0.9676], ["O", 0.7865, 0.7, 0.7559], ["O", 0.3079, 0.3978, 0.6762], ["Ta", 0.5577, 0.1248, 0.9119], ["N", 0.4118, 0.8949, 0.4612], ["O", 0.2444, 0.6328, 0.5936], ["Ta", 0.7135, 0.6881, 0.9455], ["Ta", 0.4265, 0.453, 0.6345], ["O", 0.8378, 0.7602, 0.9679]]}, "structure_after_r2scan": {"lattice_angstrom": [[11.782, 0.0, 0.0], [0.0, 11.782, 0.0], [0.0, 0.0, 33.779]], "sites_fractional": [["Ga", 0.0043, 0.9871, 0.4458], ["In", 0.3026, 0.3011, 0.4374], ["Ga", 0.023, 0.4946, 0.4265], ["In", 0.2718, 0.7744, 0.4355], ["Ga", 0.5034, 0.9851, 0.4311], ["In", 0.7884, 0.288, 0.4311], ["Ga", 0.5065, 0.5085, 0.4306], ["In", 0.7355, 0.7142, 0.4342], ["As", 0.132, 0.3579, 0.3895], ["As", 0.3937, 0.1335, 0.3952], ["As", 0.1126, 0.8755, 0.3955], ["As", 0.3859, 0.6337, 0.3903], ["As", 0.6193, 0.3735, 0.3908], ["As", 0.8935, 0.1194, 0.3976], ["As", 0.6251, 0.8645, 0.3905], ["As", 0.8964, 0.6274, 0.3907], ["Ga", 0.0018, 0.2427, 0.3491], ["In", 0.2506, 0.0061, 0.3518], ["Ga", 0.0027, 0.7537, 0.3481], ["In", 0.2516, 0.5027, 0.3485], ["Ga", 0.5038, 0.2506, 0.3479], ["In", 0.7548, 0.0035, 0.3504], ["Ga", 0.5024, 0.7524, 0.347], ["In", 0.7541, 0.5042, 0.3486], ["As", 0.1151, 0.125, 0.3052], ["As", 0.385, 0.375, 0.3052], ["As", 0.1151, 0.625, 0.3052], ["As", 0.385, 0.875, 0.3052], ["As", 0.6151, 0.125, 0.3052], ["As", 0.885, 0.375, 0.3052], ["As", 0.6151, 0.625, 0.3052], ["As", 0.885, 0.875, 0.3052], ["Ga", 0.0, 0.0, 0.2616], ["In", 0.25, 0.25, 0.2616], ["Ga", 0.0, 0.5, 0.2616], ["In", 0.25, 0.75, 0.2616], ["Ga", 0.5, 0.0, 0.2616], ["In", 0.75, 0.25, 0.2616], ["Ga", 0.5, 0.5, 0.2616], ["In", 0.75, 0.75, 0.2616], ["As", 0.1151, 0.375, 0.218], ["As", 0.385, 0.125, 0.218], ["As", 0.1151, 0.875, 0.218], ["As", 0.385, 0.625, 0.218], ["As", 0.6151, 0.375, 0.218], ["As", 0.885, 0.125, 0.218], ["As", 0.6151, 0.875, 0.218], ["As", 0.885, 0.625, 0.218], ["Ga", 0.0, 0.25, 0.1744], ["In", 0.25, 0.0, 0.1744], ["Ga", 0.0, 0.75, 0.1744], ["In", 0.25, 0.5, 0.1744], ["Ga", 0.5, 0.25, 0.1744], ["In", 0.75, 0.0, 0.1744], ["Ga", 0.5, 0.75, 0.1744], ["In", 0.75, 0.5, 0.1744], ["As", 0.1151, 0.125, 0.1308], ["As", 0.385, 0.375, 0.1308], ["As", 0.1151, 0.625, 0.1308], ["As", 0.385, 0.875, 0.1308], ["As", 0.6151, 0.125, 0.1308], ["As", 0.885, 0.375, 0.1308], ["As", 0.6151, 0.625, 0.1308], ["As", 0.885, 0.875, 0.1308], ["Ga", 0.9996, 0.9963, 0.0873], ["In", 0.254, 0.2481, 0.0863], ["Ga", 0.9961, 0.5043, 0.088], ["In", 0.2438, 0.7548, 0.0868], ["Ga", 0.4989, 0.0027, 0.0879], ["In", 0.7447, 0.2537, 0.0876], ["Ga", 0.494, 0.5007, 0.0872], ["In", 0.7504, 0.7522, 0.086], ["As", 0.1173, 0.3813, 0.0437], ["As", 0.3863, 0.12, 0.0427], ["As", 0.0968, 0.8643, 0.0422], ["As", 0.3749, 0.6233, 0.0413], ["As", 0.6004, 0.3729, 0.044], ["As", 0.8757, 0.119, 0.046], ["As", 0.616, 0.8872, 0.042], ["As", 0.8947, 0.6368, 0.0433], ["Ga", 0.9774, 0.2669, 0.009], ["In", 0.252, 0.9784, 0.0056], ["Ga", 0.9843, 0.7564, 0.9813], ["In", 0.1903, 0.5555, 0.0023], ["Ga", 0.4981, 0.2438, 0.9966], ["In", 0.7183, 0.0391, 0.9947], ["Ga", 0.4735, 0.7764, 0.0057], ["In", 0.7617, 0.4895, 0.0127], ["Ta", 0.48, 0.9242, 0.5895], ["O", 0.4086, 0.7802, 0.5909], ["O", 0.6326, 0.8182, 0.8168], ["O", 0.5943, 0.7561, 0.6948], ["O", 0.5468, 0.9143, 0.5387], ["O", 0.0097, 0.8872, 0.9523], ["O", 0.9272, 0.1292, 0.73], ["Ta", 0.1501, 0.0605, 0.8517], ["O", 0.838, 0.0513, 0.9474], ["La", 0.6517, 0.3509, 0.5854], ["O", 0.836, 0.3469, 0.5737], ["O", 0.2174, 0.3691, 0.7481], ["O", 0.9702, 0.2532, 0.517], ["O", 0.4823, 0.69, 0.5136], ["La", 0.7972, 0.2609, 0.9372], ["La", 0.2553, 0.2331, 0.9326], ["La", 0.0944, 0.4571, 0.6779], ["O", 0.7971, 0.8603, 0.6546], ["O", 0.8606, 0.3587, 0.9926], ["N", 0.7619, 0.7253, 0.4943], ["Ta", 0.6183, 0.7907, 0.7639], ["N", 0.6079, 0.165, 0.9637], ["O", 0.3361, 0.9522, 0.5441], ["O", 0.1818, 0.1, 0.6999], ["N", 0.8279, 0.4567, 0.744], ["O", 0.9596, 0.9173, 0.4911], ["Ta", 0.3723, 0.305, 0.8332], ["O", 0.8687, 0.2929, 0.8772], ["Ta", 0.8195, 0.5908, 0.7128], ["O", 0.258, 0.7539, 0.5018], ["N", 0.0821, 0.6379, 0.9624], ["O", 0.0011, 0.2099, 0.9578], ["La", 0.6285, 0.425, 0.7762], ["O", 0.7314, 0.5671, 0.6667], ["La", 0.2308, 0.7905, 0.8192], ["O", 0.7194, 0.9082, 0.7366], ["O", 0.304, 0.6157, 0.7939], ["O", 0.4155, 0.1877, 0.7056], ["La", 0.9263, 0.9488, 0.7727], ["Ta", 0.3572, 0.3251, 0.723], ["O", 0.3582, 0.8533, 0.9808], ["O", 0.1166, 0.079, 0.4687], ["O", 0.6939, 0.1512, 0.8852], ["O", 0.169, 0.6789, 0.8749], ["O", 0.2422, 0.8061, 0.7407], ["O", 0.4002, 0.7644, 0.8579], ["O", 0.6148, 0.5898, 0.4564], ["O", 0.3939, 0.2594, 0.7817], ["O", 0.0102, 0.3168, 0.7152], ["La", 0.6163, 0.2035, 0.6793], ["Ta", 0.7844, 0.2077, 0.8364], ["O", 0.4664, 0.4334, 0.8331], ["O", 0.4771, 0.8607, 0.7511], ["O", 0.3943, 0.078, 0.9304], ["Ta", 0.2754, 0.7525, 0.6298], ["O", 0.538, 0.2086, 0.5427], ["O", 0.9641, 0.5445, 0.8803], ["O", 0.6578, 0.2729, 0.8169], ["O", 0.3931, 0.4393, 0.4602], ["N", 0.1534, 0.1292, 0.5523], ["La", 0.6008, 0.6677, 0.6275], ["O", 0.7527, 0.0673, 0.5401], ["La", 0.8159, 0.8693, 0.5411], ["O", 0.9668, 0.061, 0.6535], ["O", 0.1385, 0.5529, 0.457], ["O", 0.4263, 0.0603, 0.6107], ["Ta", 0.4024, 0.8352, 0.5109], ["O", 0.1655, 0.063, 0.96], ["Ta", 0.0897, 0.734, 0.7259], ["Ta", 0.1962, 0.5029, 0.7812], ["La", 0.8774, 0.6307, 0.8166], ["La", 0.9909, 0.8698, 0.6405], ["La", 0.3396, 0.1873, 0.5693], ["O", 0.0634, 0.52, 0.5358], ["N", 0.2257, 0.2056, 0.8563], ["O", 0.0507, 0.5042, 0.8017], ["La", 0.358, 0.9895, 0.7099], ["O", 0.2365, 0.3027, 0.4972], ["O", 0.9035, 0.4123, 0.4492], ["O", 0.3789, 0.6042, 0.6508], ["O", 0.5956, 0.0625, 0.4663], ["O", 0.5184, 0.5133, 0.5959], ["O", 0.5953, 0.8813, 0.6242], ["La", 0.8786, 0.4339, 0.5177], ["N", 0.9067, 0.2704, 0.8014], ["O", 0.1567, 0.7193, 0.666], ["O", 0.6793, 0.7126, 0.5667], ["O", 0.0515, 0.7373, 0.7801], ["N", 0.0199, 0.0643, 0.886], ["O", 0.1892, 0.5801, 0.7288], ["O", 0.5648, 0.0168, 0.6862], ["La", 0.9174, 0.1735, 0.5937], ["La", 0.0448, 0.35, 0.85], ["La", 0.3848, 0.6754, 0.7241], ["O", 0.1614, 0.4345, 0.9099], ["O", 0.1082, 0.9998, 0.8028], ["O", 0.6931, 0.7123, 0.8896], ["Ta", 0.0422, 0.1615, 0.6876], ["O", 0.9588, 0.9698, 0.5779], ["O", 0.8738, 0.8262, 0.8269], ["Ta", 0.666, 0.8932, 0.6827], ["O", 0.7045, 0.5463, 0.8219], ["O", 0.5661, 0.969, 0.8982], ["O", 0.4598, 0.2287, 0.8762], ["O", 0.559, 0.7328, 0.961], ["Ta", 0.0957, 0.5788, 0.9076], ["O", 0.0556, 0.2639, 0.6442], ["O", 0.1857, 0.8648, 0.6064], ["O", 0.9818, 0.7415, 0.5739], ["O", 0.7115, 0.5259, 0.9526], ["O", 0.5423, 0.6456, 0.7693], ["O", 0.3171, 0.3849, 0.5862], ["O", 0.0162, 0.8712, 0.7128], ["O", 0.4676, 0.4329, 0.7286], ["N", 0.9731, 0.6281, 0.7032], ["Ta", 0.1122, 0.1991, 0.5055], ["O", 0.362, 0.835, 0.6673], ["Ta", 0.0067, 0.0434, 0.941], ["O", 0.7289, 0.2071, 0.6261], ["Ta", 0.0647, 0.6083, 0.581], ["O", 0.0078, 0.524, 0.6209], ["La", 0.532, 0.6315, 0.8424], ["O", 0.8014, 0.0541, 0.8197], ["O", 0.6886, 0.4932, 0.5309], ["O", 0.721, 0.2569, 0.7349], ["La", 0.1211, 0.9254, 0.5409], ["Ta", 0.6417, 0.6407, 0.5177], ["O", 0.2433, 0.4069, 0.8251], ["O", 0.7282, 0.2661, 0.4897], ["La", 0.7528, 0.9164, 0.8666], ["La", 0.3892, 0.8778, 0.9116], ["O", 0.5067, 0.3378, 0.6413], ["Ta", 0.8745, 0.2915, 0.7471], ["Ta", 0.6483, 0.1426, 0.5097], ["La", 0.2574, 0.5323, 0.5055], ["O", 0.2465, 0.9449, 0.8683], ["O", 0.3882, 0.3114, 0.9678], ["O", 0.7652, 0.6948, 0.7523], ["O", 0.2988, 0.3889, 0.6732], ["Ta", 0.54, 0.123, 0.9108], ["N", 0.4052, 0.8889, 0.4587], ["O", 0.2214, 0.6318, 0.5879], ["Ta", 0.7005, 0.6799, 0.9426], ["Ta", 0.399, 0.4489, 0.6273], ["O", 0.8262, 0.7518, 0.9638]]}, "definitions": "The barrier for holes is the channel's valence edge less the insulator's, and that for electrons is the insulator's conduction edge less the channel's. By our own rule, the glass's valence edge passes over one filled level for every 20 anions, which in oxides usually puts it 0.2 to 0.7 eV under the highest, and with nitrogen can put it further. Its conduction edge passes over up to as many empty levels that are spread over fewer than ten atoms.", "run_times": ["r²SCAN and HSE06 on the channel's crystal in our DFT code (8 atoms): 279 s on 16 vCPUs (AMD EPYC).", "melt, quench and vibrations of the glass with PET-MAD, 6 runs (93 atoms): 976 to 1,586 s each on 4 vCPUs (Intel Xeon).", "r²SCAN relaxation of the glass in our DFT code, 6 runs (93 atoms): 315 to 918 s each on 16 vCPUs (Intel Xeon).", "levels of the glass in our DFT code, once with HSE06 and twice with dielectric-dependent PBE0, 6 runs (93 atoms): 209 to 682 s each on 16 vCPUs (AMD EPYC, Intel Xeon).", "melt and quench of the insulator on the channel with PET-MAD, 10 runs (233 atoms): 762 to 1,002 s each on 16 vCPUs (AMD EPYC, Intel Xeon).", "r²SCAN relaxation of the stack in our DFT code, 10 runs (233 atoms): 373 to 874 s each on 16 vCPUs (Intel Xeon)."]}